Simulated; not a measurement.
{"formula": "Sc6Mn2Bi", "space_group": "Immm", "property": "magnetic ground state among collinear orders", "method": {"name": "r²SCAN", "program": "dft", "known_error": "On metals of V to Ni other than oxides and halides in our tests, it told rightly whether a magnet has a net moment or is an antiferromagnet in 82 of 96, made strong magnets' net moments 14% too large on average, and gave moments to 13 of 22 that have no magnetic order. Its competing phases and elements may have used any of our builds. Put on one zero, their energies agreed within 0.13 meV per atom in nine of ten, but about one magnetic run in fifty ended in another state."}, "notes": ["The moments are spins alone, and a site's is that within a sphere whose radius is about 0.4 of its atom's shortest bond.", "A label such as Sc1 counts that element's sites, in the structure's order.", "The values with spin–orbit coupling rest on a further run, with no atom moved and the spins started along c. All the others leave it out.", "Plain r²SCAN's moments in the antiferromagnetic metals that we tested were about right where the measured ones are large, but 1 to 2 μB too high where those are about 2 μB or less. Plain r²SCAN also gives moments, small or large, to many metals that have no magnetic order."], "caution": "Some of these results are doubtful; see the notes after them.", "structure": {"cell": {"a": 9.042, "b": 9.322, "c": 9.511}, "sites": [["Sc", "8l", 0, 0.2123, 0.1897], ["Sc", "8m", 0.274, 0, 0.2425], ["Sc", "8n", 0.3099, 0.2804, 0], ["Mn", "4e", 0.1284, 0, 0], ["Mn", "4i", 0, 0, 0.3814], ["Bi", "2b", 0, 0.5, 0.5], ["Bi", "2d", 0.5, 0, 0.5]], "relaxed_in": "r²SCAN", "starting_structure": "a calculated one from the Alexandria database"}, "values": {"magnetic_order": "antiferromagnetic", "kind_of_order_is_decided_in_this_method": true, "net_moment_μB_per_formula_unit": 0.0, "site_moments_μB": {"Sc1": [0.22, -0.22], "Sc2": [0.35, -0.35, 0.1, -0.1], "Sc3": [0.13, -0.13], "Mn1": [3.16, -3.16], "Mn2": [2.88, -2.88]}, "with_spin_orbit": {"sizes_of_spin_moments_μB": {"Sc": {"from": 0.1, "to": 0.35}, "Mn": {"from": 2.88, "to": 3.16}}}, "without_it_on_the_same_k_points": {"sizes_of_spin_moments_μB": {"Sc": {"from": 0.1, "to": 0.35}, "Mn": {"from": 2.88, "to": 3.16}}}, "list_of_orders": [{"order": "the ground state's order (spins opposed in all of the Mn2–Mn2 pairs at 2.26 Å, all of the Mn1–Mn1 pairs at 2.32 Å, half of the Mn1–Mn2 pairs at 5.86 Å, all of the Mn1–Mn1 pairs at 6.72 Å and all of the Mn2–Mn2 pairs at 6.96 Å)", "energy_meV_per_magnetic_atom": -133}, {"order": "spins opposed in all of the Mn2–Mn2 pairs at 2.26 Å, all of the Mn1–Mn1 pairs at 2.32 Å, half of the Mn1–Mn2 pairs at 5.86 Å, all of the Mn1–Mn1 pairs at 6.72 Å and none of the Mn2–Mn2 pairs at 6.96 Å", "energy_meV_per_magnetic_atom": -97}, {"order": "spins opposed in all of the Mn2–Mn2 pairs at 2.26 Å, all of the Mn1–Mn1 pairs at 2.32 Å, half of the Mn1–Mn2 pairs at 5.86 Å, none of the Mn1–Mn1 pairs at 6.72 Å and half of the Mn2–Mn2 pairs at 6.96 Å", "energy_meV_per_magnetic_atom": -97}, {"order": "parallel spins", "energy_meV_per_magnetic_atom": 0}]}, "ground_state": {"method": "r²SCAN", "program": "dft", "energy_above_hull_meV_per_atom": 84}, "notes_on_the_results": {"notes": ["By their coarse meshes of k-points, the list's energies can be several meV off.", "Spins are opposed in all of the Mn2–Mn2 pairs at 2.26 Å and in all of the Mn1–Mn1 pairs at 2.32 Å. The spins form alternating (101) layers, 1.7 Å apart.", "This is the lowest state found from 27 collinear starts. The list's distances and energies, per Mn, are from rougher runs with fewer k-points, on one structure close to the final one. With the two compared states relaxed and with the full k-points, this state lies 58 meV per Mn below parallel spins. The list leaves out further states, from −66 up.", "In its magnetic order, a distortion shifts atoms by up to 0.03 Å, which is averaged out in the structure that is given."]}}